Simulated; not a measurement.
{"formula": "MnCmO4", "space_group": "I4_1/amd", "property": "effective masses", "method": {"name": "r²SCAN+U without spin–orbit coupling or phonons, as the bare bands' conductivity masses, averaged over each edge's carriers at 300 K", "program": "The DFT code and BoltzTraP2 26.3.1"}, "notes": ["A carrier's mass is the harmonic mean over directions.", "The distance to the next band is the least at one k-point, among the states within 0.1 eV of the edge.", "The moments are held in their order, which a real crystal may have lost at 300 K. Another order, even of nearly the same energy, can halve or double a heavy mass.", "These masses can depend strongly on the U, and with the same U two codes differed by a quarter in one of our tests. Real carriers in such a crystal may hop as small polarons, which are left out.", "In reality an actinide's 5f bands are much changed by spin–orbit coupling and by correlation, which are left out, so the figures for any edge that is made of them are only a rough guide.", "Coordinates of k are in the reciprocal axes of the conventional cell.", "The remaining notes are on the crystal's structure and ground state.", "Nearly all the compounds of Cm from which the hull is built are copies of like elements' compounds, so a missing competing phase is likelier than usual.", "In our tests on oxides, the gap in r²SCAN with a U missed measured ones by 0.5 eV on average, and was about as often too wide as too narrow.", "With spin–orbit coupling a gap in r²SCAN+U is usually too narrow, so it needn't be nearer the real one than the gap without.", "r²SCAN+U can choose the wrong magnetic order, or give one to a crystal that really has none."], "caution": "Some of these results are doubtful; see the notes after them.", "values": {"electron_mass_mₑ": 4.1, "electron_masses_by_direction_mₑ": {"in the ab plane": 6.9, "along c": 2.3}, "electron_density_of_states_mass_mₑ": 7.9, "effective_density_of_conduction_states_at_300_K_per_cm3": 5.6e+20, "conduction_bottom_at": "near k = (0, 0, 0.55)", "distance_to_the_next_conduction_band_of_its_spin_eV": 0.42, "hole_mass_mₑ": 3.6, "hole_masses_by_direction_mₑ": {"in the ab plane": 8.4, "along c": 1.7}, "hole_density_of_states_mass_mₑ": 17, "effective_density_of_valence_states_at_300_K_per_cm3": 1.8e+21, "valence_top_at": "zone-boundary point k = (0.5, 0.5, 0)", "distance_to_the_next_valence_band_of_its_spin_eV": 0.0}, "structure": {"origin_choice": 2, "cell": {"a": 7.248, "c": 6.351}, "sites": [["Mn", "4a", 0, 0.75, 0.125], ["Cm", "4b", 0, 0.25, 0.375], ["O", "16h", 0, 0.0705, 0.7041]], "relaxed_in": "r²SCAN+U (U = 1.7 eV on Mn)", "starting_structure": "a guess, made by putting other elements into another crystal's structure, with its cell estimated from like compounds, by learned potentials and a fit to DFT's volumes"}, "ground_state": {"method": "r²SCAN+U", "program": "dft", "energy_above_hull_meV_per_atom": 83, "magnetic_order": "antiferromagnetic"}, "notes_on_the_results": {"notes": ["HSE06 puts the valence top at zone-boundary point k = (0.5, 0.5, 0.5), so the holes' masses may differ from these.", "The gap of these bands, 1.56 eV, is well under HSE06's, 2.97, so their edges may be other states than the real ones, or have other shapes."], "on_the_method": {"known_error": "We have no test on magnets or on bands as narrow as its electrons' and holes', whose masses depend strongly on the functional and the U, and whose real carriers often hop as small polarons."}}, "run_times": {"this_property": ["r²SCAN+U single point with band energies, 6 runs (12 atoms, 6×6×6 k-mesh, spin-polarised): from 21 s (bands at 32 k-points) to 49 s (bands at 236 k-points) on 16 vCPUs, summing to 3.5 min.", "r²SCAN+U single point with band energies (12 atoms, 6×6×6 k-mesh, bands at 1 k-point, spin-polarised): 96 s on 4 vCPUs (Intel Xeon).", "BoltzTraP2, band interpolation and Boltzmann transport (12 atoms, 14 bands, 537 irreducible k-points): 28 s on 4 vCPUs (AMD EPYC).", "Together these used 65 vCPU-minutes."]}}